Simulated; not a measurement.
{"formula": "TiSn2O4", "space_group": "P4_2/mbc", "property": "point defect", "of": {"defect": "interstitial Ti"}, "method": {"name": "DD-RSH-CAM supercell at one k-point, with the atoms held where r²SCAN left them after a search in PBEsol, and corrected for its size", "program": "Our DFT code for the hybrid's energies, with VASP 6.6.1 for the search and the defect's orbitals, our DFT code for the band gap and the permittivities, and pydefect 0.10.1 for the correction", "known_error": "This sort of defect wasn't checked systematically, but donors' levels deeper than 0.1 eV were 0.4 eV from measured ones on average, and anion vacancies' 0.2 eV. Those checks against measurement, and any on this hybrid's levels in the notes, took its energies from VASP, and weren't repeated with our DFT code's, which are used here."}, "notes": ["Charges from +4 to 0 were calculated, in a supercell of 56 atoms whose images lie 10.4 Å apart. There, at one mean-value k-point, away from Γ, VASP relaxed 16 defect structures with PBEsol, and then, with r²SCAN, the best at each charge that the defect held. A relaxation stops, often at its first step in the second functional, once it is predicted to gain under 4 meV more in the first or 8 meV in the second, and that gain is counted. One that runs out of steps may have up to 50 meV left. The size correction (after Kumagai and Oba) uses a static permittivity of 22 to over 200 by axis.", "Each charge's spin was chosen in PBEsol, at a k-point that splits degenerate levels, so a higher one may be the true one. Only its likeliest places were calculated, so a lower one may have been missed. Only the nearest neighbours are listed, so longer bonds may be left out.", "The remaining notes are on the crystal's structure and ground state.", "The gap in r²SCAN is typically 20 to 30% too narrow, by our tests."], "caution": "Some of these results are doubtful; see the notes after them.", "structure": {"cell": {"a": 8.535, "c": 5.922}, "sites": [["Ti", "4d", 0, 0.5, 0.25], ["Sn", "8h", 0.148, 0.1633, 0], ["O", "8g", 0.3366, 0.8366, 0.25], ["O", "8h", 0.0979, 0.6191, 0]], "relaxed_in": "r²SCAN", "starting_structure": "a calculated one from the Materials Project"}, "values": {"host_band_gap_eV": 2.32, "stable_charges": null, "transition_levels": [{"charges": "+4/+3", "above_valence_band_eV": 1.15, "below_conduction_band_eV": 1.17}, {"charges": "+3/0", "above_valence_band_eV": null, "below_conduction_band_eV": null}]}, "ground_state": {"method": "r²SCAN", "program": "our DFT code", "energy_above_hull_meV_per_atom": 23, "magnetic_order": "none"}, "notes_on_the_results": {"notes": ["VASP then ran DD-RSH-CAM on six of the defect's structures and on the perfect cell, with the atoms held. Those are the states that were stable in r²SCAN or might become so, and the hybrid hasn't tested any other charge. The valence-band top is the perfect cell's highest level, moved by r²SCAN's step from its k-point to the true top, and the gap of 2.3 eV is DD-RSH-CAM's by our DFT code. These values leave out spin–orbit coupling, which hardly changes the ground state's gap. DD-RSH-CAM's share of exact exchange falls from 100% at short range to 15% at long range, which is the inverse of the crystal's electronic permittivity, and is half way between at 0.4 Å. Where a band edge is made of d levels whose shell isn't full, DD-RSH-CAM's gap can be far too wide: by 1 to 3 eV in the monoxides from MnO to NiO (Liu et al., 2020, J. Phys.: Condens. Matter 32, 015502). In our tests it is 0.7 eV too wide in TiO₂, whose shell is empty, and in LiCoO₂, whose cobalt has no moment, it is 6.5 eV where HSE06 gives 4.2. Our DFT code then ran each of VASP's DD-RSH-CAM supercells again, with its own PAW files, starting from VASP's spins, and sought no other spin. The hybrid's energies and forces, the potentials for its size corrections and the perfect cell's levels are all our DFT code's. VASP's runs give only the shapes and heights of the defect's orbitals, which decide whether a state counts, and the atoms' shares of the spin.", "As the Fermi level rises through the gap, the defect's charge seems to go from +4 to +3, then 0. (+4/+3) lies 1.15 eV above the valence-band top and 1.17 eV below the conduction-band bottom. (+3/0) isn't settled: at a charge of +2, a further electron may well be held like the one before it, but this method can't show by how much. Whatever that state's energy, the charges +3 and +1 cross 2.25 eV above the valence-band top and 0.08 eV below the conduction-band bottom. The charge of 0 may not be stable at all, since the state at a charge of +2 may lie lower. No negative state was found to be stable in the gap.", "Counting from the valence-band top, the study from r²SCAN's energies, in HSE06's gap of 2.0 eV, has (+4/+3) at 1.33 eV; (+3/0) unsettled at 1.62 eV. That puts (+4/+3) 0.62 eV below HSE06's conduction-band bottom. Not all of that study's levels are settled. That study's figures are by VASP.", "At a charge of +4, it has 3 O at 1.81 to 2.06 Å, and one Sn atom has moved 1.1 Å away from it. At a charge of +3, with one unpaired electron and 94% of the atoms' spin on one Ti, it has 3 O at 1.89 to 2.06 Å, and one Sn atom has moved 1.1 Å away from it. At a charge of 0, with two unpaired electrons and 82% of the atoms' spin on three Ti, it has 3 O at 1.92 to 2.03 Å, and one Sn atom has moved 1.0 Å away from it.", "At a charge of +1, DD-RSH-CAM leaves a force of 1.6 eV/Å, net of any in the perfect cell, on an atom of a localised state that misses being stable by 0.48 eV, so that state might gain up to some tenths of an eV by relaxing.", "Where Ti has a partly filled d or f shell, its levels are less sure, since its structures and spins are r²SCAN's, and a hybrid too can misplace such a shell. No run was made at a negative charge, since the search stops where PBEsol shows no level of the defect's own for more electrons, so such a state isn't ruled out.", "These further numbers aren't settled. By DD-RSH-CAM's own states, at +4, +3, +2, +1 and 0, (+3/0) lies 0.32 eV below the conduction-band bottom, and (+3/+2) lies 0.16 eV inside the conduction band."]}, "run_times": {"this_property": ["Our DFT code, r²SCAN DFPT permittivity and Born charges with their ground state (28 atoms, 54 k-points, further k-points of its own for the field's response): 76 s on 16 vCPUs (AMD EPYC).", "Our DFT code, RPA@r²SCAN dielectric matrix at one q-point with its ground state (28 atoms, 2 k-points, 1,799 empty bands, 150 eV screening cutoff): 79 s on 16 vCPUs (AMD EPYC).", "Our DFT code, DD-RSH-CAM single point (28 atoms, 54 k-points): 3.9 min on 16 vCPUs (AMD EPYC).", "Our DFT code, DD-RSH-CAM's screened stand-in single point with band energies (28 atoms, 54 k-points, bands at 1 k-point): 4.3 min on 16 vCPUs (AMD EPYC).", "Our DFT code, r²SCAN single point (28 atoms, 24 k-points): 16 s on 4 vCPUs (Intel Xeon 6975P-C).", "Our DFT code, HSE06 single point with band energies (28 atoms, 54 k-points, bands at 1 k-point): 4.2 min on 16 vCPUs (AMD EPYC).", "Our DFT code, r²SCAN single point with band energies (28 atoms, 54 k-points, bands at 4 k-points): 20 s on 4 vCPUs (AMD EPYC).", "Our DFT code, r²SCAN DFPT Γ-point phonons, permittivity and Born charges with their ground state (28 atoms, 54 k-points, further k-points of its own for the field's response): 3.7 min on 16 vCPUs (AMD EPYC).", "Our DFT code, r²SCAN DFPT Γ-point phonons with their ground state (28 atoms, 192 k-points): 12 min on 16 vCPUs (Intel Xeon).", "pydefect, finite-size charge corrections, 30 runs: 2 to 8 s each on 4 vCPUs (AMD EPYC), summing to 1.7 min.", "pydefect, finite-size charge corrections, 5 runs: 3 to 4 s each on 16 vCPUs (AMD EPYC), summing to 18 s.", "Our DFT code, DD-RSH-CAM single point of a supercell, 7 runs (1 k-point): from 96 s (56 atoms) to 44 min (57 atoms, spin-polarised) on 4 vCPUs (Intel Xeon), summing to 94 min.", "Its runs, timed or not, include those on the perfect crystal, and the semilocal search for the defect's structures."]}}